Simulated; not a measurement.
{"formula": "MgV4GaC2", "space_group": "P-6m2", "property": "relaxed structure and formation energy", "method": {"name": "r²SCAN", "program": "dft", "known_error": "On alloys and other crystals with few anions or none in our tests, it missed measured formation enthalpies by 0.05 eV per atom and volumes by 1.5% on average. Its competing phases and elements may have used any of our builds. Put on one zero, their energies agreed within 0.13 meV per atom in nine of ten, but about one magnetic run in fifty ended in another state."}, "notes": ["A learned potential took the relaxation's first steps, and DFT finished it. No distortion of lower symmetry was looked for, except any that an order of spins or orbitals brings, so the crystal may be unstable against one.", "The hull is built from a list of measured and predicted phases of these elements, in the same method. Most of those were relaxed by a learned potential and then loosely by DFT, which in a few left the potential's cell as it was.", "In our tests the cohesive energies of 22 transition metals missed by 0.4 eV per atom on average, and a compound carries its elements' errors in proportion.", "The states at the Fermi level are averaged over about 0.1 eV.", "A label such as V1 counts that element's sites, in the structure's order.", "Our list of phases has no other structure of this formula, so none was compared."], "structure": {"cell": {"a": 2.935, "c": 13.389}, "sites": [["Mg", "1a", 0, 0, 0], ["V", "2g", 0, 0, 0.3436], ["V", "2h", "1/3", "2/3", 0.182], ["Ga", "1d", "1/3", "2/3", 0.5], ["C", "2i", "2/3", "1/3", 0.2607]], "relaxed_in": "r²SCAN", "before_relaxation": {"source": "a calculated one from the Open Quantum Materials Database", "space_group": "P-6m2", "cell": {"a": 2.951, "c": 13.39}, "sites": [["Mg", "1a", 0, 0, 0], ["V", "2g", 0, 0, 0.3422], ["V", "2h", "1/3", "2/3", 0.1812], ["Ga", "1d", "1/3", "2/3", 0.5], ["C", "2i", "2/3", "1/3", 0.2598]]}}, "values": {"formation_energy_eV_per_atom": -0.446, "energy_above_hull_meV_per_atom": 62, "cohesive_energy_eV_per_atom": 5.25, "band_gap_eV": 0.0, "states_at_fermi_level_per_eV_per_atom": 0.52, "unenhanced_sommerfeld_coefficient_mJ_per_K2_per_mol_of_atoms": 1.21, "density_g_per_cm3": 5.35, "volume_Å3_per_atom": 12.48, "magnetic_order": "none", "dimensions_of_bonding": 3, "is_polar": false, "nearest_neighbours_Å": {"V–C": 1.99, "V–Ga": 2.69, "Mg–Mg": 2.93}, "neighbours": {"Mg": "6 Mg at 2.93 Å and 6 V at 2.97 Å [anticuboctahedron]", "V1": "3 C at 2.03 Å, 3 Ga at 2.69 Å and 9 V (3 at 2.75 and 6 at 2.93 Å)", "V2": "3 C at 1.99 Å, 9 V (3 at 2.75 and 6 at 2.93 Å) and 3 Mg at 2.97 Å", "Ga": "6 V at 2.69 Å and 6 Ga at 2.93 Å [anticuboctahedron]", "C": "6 V (3 at 1.99 and 3 at 2.03 Å) [CV₆ octahedron, angles 86 to 95°]"}, "lowest_mixture_of_other_formulas": [{"formula": "V2GaC", "space_group": "P6_3/mmc", "share_of_atoms": 0.5, "formation_energy_eV_per_atom": -0.586, "structure_is_from": "the Materials Project"}, {"formula": "V2C", "space_group": "Pnma", "share_of_atoms": 0.375, "formation_energy_eV_per_atom": -0.572, "structure_is_by_analogy": true}, {"formula": "Mg", "share_of_atoms": 0.125}], "energy_above_that_mixture_meV_per_atom": 62}, "notes_on_the_results": {"notes": ["Through its 3 C, each V shares edges with 3 V, and corners with 9 V (V–C–V 93 to 179°). That count leaves out Mg and Ga.", "The formation energy is relative to hcp Mg, bcc V, α-Ga and graphite.", "The V₂C in the mixture lies 9 meV per atom below a measured form, which is in space group Pbcn (COD 1533881).", "No lower state came from starting with parallel or opposed spins."]}, "run_times": {"relaxation_and_ground_state": ["The learned potential PET-OMat, first guess at the structure, which DFT may not use (8 atoms): 12 s on 4 vCPUs (Intel Xeon).", "r²SCAN single point, 10 runs (8 atoms): from 8 s (128 k-points, spin-polarised) to 20 s (432 k-points, spin-polarised, light settings) on 4 vCPUs (AMD EPYC), summing to 2.1 min.", "r²SCAN single point, 2 runs (16 atoms, spin-polarised, light settings): 12 s (216 k-points) and 13 s (288 k-points) on 16 vCPUs (AMD EPYC).", "r²SCAN relaxation (8 atoms, 507 k-points, 6 steps): 10 s on 4 vCPUs (AMD EPYC).", "r²SCAN single point with band energies (8 atoms, 507 k-points, bands at 174 k-points): 12 s on 4 vCPUs (AMD EPYC).", "Together these used 17 vCPU-minutes."]}}